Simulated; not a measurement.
{"formula": "Sr2AuP", "space_group": "P2_1/m", "property": "band gap under pressure", "method": {"name": "r²SCAN+rVV10, from cells of slightly less and more volume with the shape and atoms relaxed, at 0 K", "program": "dft", "known_error": "In our tests of r²SCAN on nine mostly stiff crystals without moments, the gap's dE/d ln V was on average 1.0 eV from the measured one and its dE/dP 7 meV per GPa, though a soft crystal's error per GPa can be many times that."}, "notes": ["The slopes leave out spin–orbit coupling, which can change them."], "caution": "The crystal's structure or ground state is in some doubt; see the notes after the results.", "values": {"gap_slope_with_pressure_meV_per_GPa": -44.2, "gap_slope_with_log_volume_eV": 2.13, "least_direct_gap_slope_with_log_volume_eV": 2.1, "hydrostatic_bulk_modulus_GPa": 48.2}, "structure": {"cell": {"a": 6.126, "b": 4.659, "c": 8.18, "beta": 109.82}, "sites": [["Sr", "2e", 0.2263, 0.25, 0.4338], ["Sr", "2e", 0.2398, 0.25, 0.9323], ["Au", "2e", 0.6841, 0.25, 0.7945], ["P", "2e", 0.6745, 0.25, 0.295]], "relaxed_in": "r²SCAN+rVV10", "starting_structure": "a calculated one from the Alexandria database"}, "ground_state": {"method": "r²SCAN+rVV10", "program": "dft", "energy_above_hull_meV_per_atom": 37, "band_gap_eV": 0.99, "band_gap_with_spin_orbit_eV": 0.96, "magnetic_order": "none"}, "notes_on_the_results": {"notes": ["With 2% less and more volume (steps of 0.02 in ln V), and the shape and atoms relaxed, the pressure changes by +1.01 and −0.92 GPa, which is a bulk modulus of 48.2 GPa. Each 1% of volume changes a by 0.36%, b by 0.36% and c by 0.28%, and the angles too.", "The r²SCAN+rVV10 gap changes by −43 meV when squeezed and by +42 meV when stretched, so dE/d ln V is 2.13 eV and dE/dP is −44.2 meV per GPa.", "The least direct gap changes by −43 meV when squeezed and by +42 meV when stretched, so its dE/d ln V is 2.10 eV and its dE/dP is −43.6 meV per GPa.", "The remaining notes are on the crystal's structure and ground state.", "An estimate puts this formula's other structure higher. It rests on a stored DFT result in the DFT code's r²SCAN, shifted by a fit to the scale of the DFT code's r²SCAN+rVV10. Only the shift depends on a structure that a learned potential relaxed.", "At its size, the gap in r²SCAN+rVV10 is typically 20 to 40% too narrow, by our tests, and can be under half the real one."]}, "run_times": {"this_property": ["r²SCAN+rVV10 relaxation in a fixed cell, 7 runs (8 atoms, 200 k-points): from 10 s (2 steps) to 17 s (5 steps) on 16 vCPUs (AMD EPYC), summing to 98 s.", "r²SCAN+rVV10 single point with band energies, 3 runs (8 atoms): from 10 s (40 k-points, bands at 57 k-points) to 13 s (40 k-points, bands at 61 k-points) on 4 vCPUs (AMD EPYC), summing to 35 s.", "Together these used 28 vCPU-minutes."]}}